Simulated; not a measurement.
{"formula": "TiSb2", "space_group": "I4/mcm", "property": "electric field gradients and quadrupole couplings", "method": {"name": "r²SCAN", "program": "dft", "known_error": "In our tests on 74 crystals, 83 quadrupole couplings of various elements lay typically 10% from the measured ones, and within 25% four times in five, though small ones can be far off."}, "notes": ["The gradients are for atoms at rest. Vzz is the tensor's principal value of largest size. A coupling is the size of eQVzz/h, for the isotope's tabulated quadrupole moment Q (Stone, IAEA, INDC(NDS)-0833, 2021).", "Spin–orbit coupling is left out, which can move the gradients at and beside Sb. In our tests it moved some heavy elements' by next to nothing, and Bi's in Bi₂Se₃ by over half."], "caution": "Some of these results are doubtful; see the notes after them.", "structure": {"cell": {"a": 6.694, "c": 5.805}, "sites": [["Ti", "4a", 0, 0, 0.25], ["Sb", "8h", 0.1517, 0.6517, 0]], "relaxed_in": "r²SCAN", "starting_structure": "a measured one from the Crystallography Open Database"}, "values": {"sites": {"Ti": {"Vzz_1e21_V_per_m2": -2.45, "asymmetry": 0.0, "isotope": "49Ti", "quadrupole_coupling_size_MHz": 14.6, "highest_NQR_line_MHz": 3.14}, "Sb": {"Vzz_1e21_V_per_m2": -19.4, "asymmetry": 0.37, "Vzz_axis": "at right angles to c", "isotope": "121Sb", "quadrupole_coupling_size_MHz": 254, "highest_NQR_line_MHz": 74.4}}}, "ground_state": {"method": "r²SCAN", "program": "dft", "energy_above_hull_meV_per_atom": 0, "magnetic_order": "none"}, "notes_on_the_results": {"notes": ["By Löwdin's projections, Sb's p orbital along the axis of Vzz holds 1.29 electrons, and the two across it 1.08 each on average. These counts move charge from anions to cations, so they compare only between sites with like neighbours, and to about 0.03 electron. They can explain a change of tens of percent in a gradient, but no smaller one.", "At Ti, a coarser mesh of k-points may change the gradient by up to a quarter, or by 0.04 × 10²¹ V/m² where it is small.", "The remaining notes are on the crystal's structure and ground state.", "Learned potentials relaxed some other structures of this formula and put them higher, and DFT didn't calculate them, so one may still be lower."]}, "run_times": {"this_property": ["r²SCAN single point with electric field gradients (6 atoms, 2,880 k-points): 7 s on 16 vCPUs (AMD EPYC).", "r²SCAN single point with electric field gradients (6 atoms, 1,372 k-points): 10 s on 4 vCPUs (AMD EPYC).", "r²SCAN single point (6 atoms, 9×9×9 k-mesh): 9 s on 4 vCPUs (AMD EPYC).", "Together these used 3.1 vCPU-minutes."]}}